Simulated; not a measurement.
{"formula": "NaGdO2", "space_group": "I4_1/amd", "property": "surface energy and band edges", "of": {"face": "(1 0 1)", "termination": "Na, with O at 0.12 Å beneath it as cut"}, "method": {"name": "r²SCAN on a slab, with HSE06 for the band edges that are marked so", "program": "dft", "known_error": "Magnets with a gap are untested, and on ten faces of other crystals ionisation energies were on average 0.8 eV too low in r²SCAN and 0.4 eV off in HSE06, and up to 1.7 and 1.1 too low."}, "notes": ["The slab was started in the crystal's magnetic order, and no other was tried at the face.", "The band edges are the crystal's own, and leave out the face's states in the gap.", "The moments are sizes, for each element's outermost atoms, however deep those lie. Each is within a sphere whose radius is about 0.4 of its atom's shortest bond, so a change in that bond at the face changes the value by that alone.", "The cut breaks 15.0 Na–O (2.34 to 2.91 Å) and 7.5 Gd–O (2.34 Å) bonds per nm², for the two new faces together.", "The slab's atoms weren't shaken in DFT, so any distortion that orders the orbitals at the face may have been missed. In our tests with a U on six faces whose ions have a choice of orbitals, shaking lowered two surface energies, by 12 and 23%.", "The slab is bare and stoichiometric. A learned potential (PET-OMat, with Tb for Gd) chose its cut and starting positions, from which r²SCAN relaxed it, with its middle held. A reconstruction may have been missed.", "The remaining notes are on the crystal's structure and ground state.", "The gap in r²SCAN is typically 20 to 30% too narrow, by our tests.", "r²SCAN can choose the wrong magnetic order, or give one to a crystal that really has none."], "caution": "Some of these results are doubtful; see the notes after them.", "structure": {"origin_choice": 2, "cell": {"a": 4.652, "c": 10.472}, "sites": [["Na", "4a", 0, 0.75, 0.125], ["Gd", "4b", 0, 0.25, 0.375], ["O", "8e", 0, 0.25, 0.153]], "relaxed_in": "r²SCAN", "starting_structure": "a measured one from the Crystallography Open Database", "slab": {"atoms": 40, "thickness_A": 21.3, "surface_cell": {"a": 4.65, "b": 6.18, "gamma": 112.1}}}, "values": {"surface_energy_J_per_m2": 0.81, "ionisation_energy_eV": 4.72, "electron_affinity_eV": 0.31, "ionisation_energy_hse06_eV": 5.51, "electron_affinity_hse06_eV": 0.09, "gap_at_face_eV": 3.74, "empty_surface_states_below_conduction_bottom_eV": 0.67, "tensile_surface_stress_averaged_over_directions_N_per_m": 0.2, "outer_atoms_move_out_from_slab_middle_A": {"Na": -0.04}, "moment_within_spheres_of_topmost_atoms_μB": {"Gd": 6.79}, "their_moment_within_spheres_in_the_crystal_μB": {"Gd": 6.86}}, "ground_state": {"method": "r²SCAN", "program": "dft", "energy_above_hull_meV_per_atom": 0, "magnetic_order": "antiferromagnetic"}, "notes_on_the_results": {"notes": ["The lowest of the face's empty states lies only 0.98 eV under the vacuum level, and so may reach well outside the face."]}, "run_times": {"this_property": ["The learned potential PET-OMat, first guess at the structure, which DFT may not use (8 atoms): 7 s on 4 vCPUs (Intel Xeon).", "The learned potential PET-OMat, screening and relaxations of candidate slabs, 3 runs (at most 96 atoms): from 28 s (1 face) to 3.8 min (12 faces) on 16 vCPUs, summing to 4.9 min.", "r²SCAN relaxation in a fixed cell (40 atoms, 8 k-points, spin-polarised, cell with vacuum, 6 steps): 5 s on one H100 GPU.", "r²SCAN relaxation in a fixed cell (24 atoms, 16 k-points, spin-polarised, cell with vacuum, 7 steps): 74 s on 4 vCPUs (Intel Xeon 6975P-C).", "r²SCAN single point, 5 runs (spin-polarised): from 8 s (8 atoms, 5×5×5 k-mesh) to 3.5 min (24 atoms, 25 k-points, cell with vacuum) on 4 vCPUs, summing to 6.0 min.", "r²SCAN relaxation in a fixed cell, 4 runs (spin-polarised, cell with vacuum): from 35 s (24 atoms, 16 k-points, 5 steps) to 74 s (40 atoms, 16 k-points, 6 steps) on 16 vCPUs (AMD EPYC), summing to 3.8 min.", "r²SCAN single point, 4 runs (spin-polarised, cell with vacuum): from 27 s (32 atoms, 25 k-points) to 61 s (64 atoms, 10 k-points) on 16 vCPUs (AMD EPYC), summing to 2.8 min.", "r²SCAN single point, 3 runs (spin-polarised, cell with vacuum): from 24 s (24 atoms, 9 k-points) to 74 s (40 atoms, 6 k-points) on 4 vCPUs (AMD EPYC), summing to 2.3 min.", "r²SCAN single point with band energies, 3 runs (spin-polarised, cell with vacuum): from 55 s (32 atoms, 25 k-points, bands at 28 k-points) to 2.3 min (64 atoms, 10 k-points, bands at 18 k-points) on 16 vCPUs (AMD EPYC), summing to 5.1 min.", "r²SCAN single point with band energies (8 atoms, 75 k-points, bands at 1 k-point, spin-polarised): 9 s on 4 vCPUs (AMD EPYC).", "HSE06 single point with band energies (8 atoms, 75 k-points, bands at 5 k-points, spin-polarised): 22 s on 16 vCPUs (AMD EPYC).", "HSE06 single point, 3 runs (spin-polarised, cell with vacuum): from 53 s (24 atoms, 9 k-points) to 3.5 min (40 atoms, 6 k-points) on 16 vCPUs (AMD EPYC), summing to 5.4 min.", "Together these used 6.6 vCPU-hours and 5 s of an H100.", "These runs were for 3 cuts of its faces together."]}}